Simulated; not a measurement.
{"formula": "PtSi3As2", "space_group": "P1", "property": "orbital make-up of the electronic states", "method": {"name": "r²SCAN, with Löwdin's projections of the states", "program": "our DFT code", "known_error": "In our tests on 61 crystals, our DFT code and VASP agreed within 0.05 eV on a centre and 1 point on a share nine times in ten, but another choice of orbitals often changes a share by 10 to 60% of itself, and typically moves a centre by 0.1 eV, or by 0.3 for an early metal's d and 0.7 for a metal's p."}, "notes": ["Our DFT code projects the states on free atoms' orbitals, made orthogonal by Löwdin's method, and our own script averages over energy, so counts and shares are approximate.", "A shell's centre is the mean energy of the middle 80% of its filled states, over all its element's atoms, and its marks are the means around their 10% and 90% points. Its count includes its share of the bonds, so a formally empty shell has one too.", "Energies are from the valence-band top, and states are counted down to −12 eV, or −17 for Si 3p, As 4s and As 4p. A shell may have gaps between its marks, so its centre is a mean and needn't be a level. Weight in a distant band can pull a mark far out, and the centre too.", "The shares of the highest filled and the lowest empty state are means over any states that are degenerate with them. Those within 0.3 eV can differ, since a flatter band nearby can outweigh that state.", "The rest of the states lies in shells that aren't named, such as most elements' outer s, or in no orbital, as between the atoms. Most metals' empty p shells aren't projected on, so their neighbours' counts and shares take in part of that weight.", "These states are calculated without spin–orbit coupling, which would split Pt 5d."], "structure": {"cell": {"a": 4.981, "b": 5.672, "c": 8.334, "alpha": 91.86, "beta": 93.25, "gamma": 108.06}, "sites": [["Pt", "1a", 0, 0, 0], ["Pt", "1a", 0.1417, 0.277, 0.428], ["Si", "1a", 0.1945, 0.7468, 0.8361], ["Si", "1a", 0.3239, 0.0518, 0.2341], ["Si", "1a", 0.4845, 0.312, 0.6563], ["Si", "1a", 0.7251, 0.6182, 0.102], ["Si", "1a", 0.8125, 0.2491, 0.1872], ["Si", "1a", 0.8188, 0.9044, 0.5021], ["As", "1a", 0.3373, 0.4081, 0.9124], ["As", "1a", 0.4394, 0.6853, 0.3144], ["As", "1a", 0.6402, 0.9866, 0.7515], ["As", "1a", 0.9402, 0.5613, 0.5942]], "relaxed_in": "r²SCAN", "starting_structure": "a calculated one from the Alexandria database"}, "values": {"filled_shells": {"Pt 5d": {"electrons_per_atom": 8.8, "centre_eV": -4.41, "lower_mark_eV": -6.4, "upper_mark_eV": -2.6}, "Si 3p": {"electrons_per_atom": 2.6, "centre_eV": -4.01, "lower_mark_eV": null, "upper_mark_eV": -0.9}, "As 4s": {"electrons_per_atom": 1.6, "centre_eV": -11.44, "lower_mark_eV": -13.6, "upper_mark_eV": -5.2}, "As 4p": {"electrons_per_atom": 3.6, "centre_eV": -3.91, "lower_mark_eV": -8.2, "upper_mark_eV": -1.2}}, "shares_within_0.3_eV_of_the_valence_band_top_percent": {"Si 3p": 49, "As 4p": 32, "Pt 5d": 4, "As 4s": 3, "the rest": 12}, "shares_within_0.3_eV_of_the_conduction_band_bottom_percent": {"Pt 5d": 25, "Si 3p": 24, "As 4p": 9, "As 4s": 9, "the rest": 32}, "shares_of_the_highest_filled_state_percent": {"Si 3p": 48, "As 4p": 35, "As 4s": 3, "Pt 5d": 2, "the rest": 12}, "shares_of_the_lowest_empty_state_percent": {"Pt 5d": 28, "Si 3p": 20, "As 4s": 9, "As 4p": 9, "the rest": 34}}, "ground_state": {"method": "r²SCAN", "program": "our DFT code", "energy_above_hull_meV_per_atom": 0, "magnetic_order": "none"}, "notes_on_the_results": {"notes": ["Part of Si 3p lies far down, among the s bands, which pull its lower mark down to −10.2 eV, so that isn't given as a value.", "The remaining notes are on the crystal's structure and ground state.", "At its size, the gap in r²SCAN is typically 20 to 40% too narrow, by our tests, and can be under half the real one."]}, "run_times": {"this_property": ["Our DFT code, r²SCAN single point with density of states (12 atoms, 144 k-points, 924-point k-mesh for the density of states): 79 s on 16 vCPUs (AMD EPYC)."]}}